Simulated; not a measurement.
{"subject": "Diffusion of one Au adatom at a B step (with a triangular microfacet) of Al(111)", "series": ["Adatoms at a B step (with a triangular microfacet) of Al(111), in which the adatom changes", "Au adatoms at a B step (with a triangular microfacet) of metals' close-packed faces, in which the substrate's metal changes"], "substrate": "The cell has Al₉₆ and one adatom, in 11.28 × 13.23 Å at 90°, and is 25.3 Å high. It was cut from the fcc crystal (a = 3.990 Å in r²SCAN+rVV10), with close-packed rows along x, and its lowest 48 atoms are held. The slab is the vicinal (3 3 2) face, whose straight steps have no kinks and lie only five or six rows apart. The clean slab was relaxed in each semilocal method, also from one random shake, which found nothing lower by over 0.02 eV. No other reconstruction was tried, whatever the real face does.", "method": {"r²SCAN+rVV10": "Plane-wave PAW in the DFT code, with a cutoff of 450 eV (the middle of a smooth one), 3 × 3 k-points centred on Γ, Gaussian smearing of 0.15 eV extrapolated to zero, and a dipole correction. Sites and saddles were run without spin, unless a test of each found a lower magnetic state. Each site and saddle is converged to 0.03 eV/Å on DFT's own forces, and each saddle's DFT curvature along its path is negative or nearly zero, unless a doubt says otherwise. Forces had an SCF tolerance of 1e-6 eV an atom, which is looser than the default. Each energy had the default, and the program's search for lower electronic states.", "PBEsol": "Converged in the same way at its own lattice constant (+0.6%), with a cutoff of 420 eV. Its points began at r²SCAN+rVV10's, and it had no search of its own for other sites or paths.", "RPBE": "Converged in the same way at its own lattice constant (+1.9%), with a cutoff of 420 eV. Its points began at r²SCAN+rVV10's, and it had no search of its own for other sites or paths.", "search": "The learned potential PET-MAD-S v1.6.0, corrected to this case's 25 r²SCAN+rVV10 points, proposed the structures. From 19 unlike places it found 6 sites and traced 3 paths between sites, and 2 exchanges with one surface atom, of which DFT followed the lowest if it came within about 0.6 eV of the hops. Every energy here is DFT's, but which sites a saddle joins, and the stability of each point in other directions, rest on that corrected potential.", "left_out": "The energies have no zero-point or thermal part, and no spin–orbit coupling. The cell is neutral, and the surface has no defects but those named."}, "known_errors": ["Against 5 measured barriers along steps, r²SCAN+rVV10's median error is 35% (0.27 eV), and against 10 measured Ehrlich–Schwoebel barriers it is 0.15 eV (120% of their mean size), with 0.68 eV the worst. PBEsol's are 39% and 136%, and RPBE's 30% and 98%. Always guessing the median measured value would err by 18% and 0.05 eV (44%), so both miss our marks. It was noticed afterwards that one measured descent probably counts from a trap at the step's brink. Counted so, r²SCAN+rVV10's median error falls to 0.10 eV (85%), which still misses. Real steps have kinks, at which descent can be easier. On flat faces, mostly of metals, r²SCAN+rVV10's barriers have a median error of 26% against 87 measurements, which misses our mark of 20%.", "Against 26 measured adsorption energies of metal atoms, nearly all on metals, r²SCAN+rVV10's median error is 26% (0.53 eV; always guessing the measured median gives 15%), and it binds too strongly in 21. That misses our mark of 10%.", "A harder search from other starts, begun on another potential, was made for 7 random cases of this sort (1 slower one had not ended, and may do worse). It changed none of 27 barriers by over 0.03 eV, and 1 more had a value in only one of the searches. Rearranged structures are only met by chance, and it met one over 0.1 eV below the usual search's lowest in none of those cases.", "In 4 random cases at steps, one more layer with a finer k-mesh and more vacuum changed barriers by a mean of 0.02 eV (4% of their mean size) and at most 0.05 eV, and adsorption energies by a mean of 0.01 eV (1% or less of their mean size) and at most 0.01 eV. It changed one case's Ehrlich–Schwoebel barriers by more, from +0.09 to -0.06 eV by a hop, and from -0.07 to -0.16 by exchange. Wider terraces weren't tried. "], "meanings": "An adsorption energy is from the clean slab and the free atom, and is negative where the atom binds. The terrace's hop runs along the step, between the first and second rows behind the edge's own. A barrier for descending counts from the lowest site at the brink, or from the terrace's if the brink has none. An Ehrlich–Schwoebel barrier is the descent's saddle less that of the terrace's hop. In an exchange the adatom takes the place of an atom of the edge, and pushes it out to the step's foot. Exchange on the terrace and along the foot isn't covered, though on some (100) faces it is the terrace's easier move.", "energies_eV": {"barrier for hopping on the terrace": {"r²SCAN+rVV10": 0.106, "PBEsol": 0.07, "RPBE": 0.103}, "barrier for hopping along the step's foot": {"r²SCAN+rVV10": 0.626, "PBEsol": 0.59, "RPBE": 0.499}, "barrier for descending by a hop": {"r²SCAN+rVV10": 0.262, "PBEsol": 0.314, "RPBE": 0.151}, "Ehrlich–Schwoebel barrier, by a hop": {"r²SCAN+rVV10": 0.142, "PBEsol": 0.213, "RPBE": -0.009}, "barrier for descending by exchange": {"r²SCAN+rVV10": 0.075, "PBEsol": 0.041, "RPBE": 0.111}, "Ehrlich–Schwoebel barrier, by exchange": {"r²SCAN+rVV10": -0.044, "PBEsol": -0.06, "RPBE": -0.049}, "energy at the step's foot, from the terrace": {"r²SCAN+rVV10": -0.885, "PBEsol": -0.908, "RPBE": -0.642}, "adsorption energy at the step's foot": {"r²SCAN+rVV10": -4.476, "PBEsol": -4.568, "RPBE": -3.409}}, "agreement_between_methods": ["The barrier for hopping along the step's foot spans 0.127 eV among these 3 methods, or 22% of their mean size.", "The adsorption energy at the step's foot spans 1.159 eV among these 3 methods, or 28% of their mean size.", "Of descent by a hop and descent by exchange, descent by exchange is lower in r²SCAN+rVV10, PBEsol and RPBE."], "rates_per_second": {"about": "At 25, 100, 250 and 400 °C, for crossing one copy of that saddle from the site that its barrier counts from, by transition-state theory with no tunnelling or recrossing. Every method takes r²SCAN+rVV10's prefactors, which treat the adatom alone, on a held slab, as a quantum harmonic oscillator. The prefactors haven't been checked against measurements, and an error of 0.1 eV in a barrier changes a rate 49-fold at 25 °C and 5.6-fold at 400 °C.", "hopping on the terrace": {"prefactor": "1.4e12, 1.4e12, 1.4e12, 1.4e12 (from vibrations of 1.9, 1.9 and 3.1 THz at the site, and 2.6 and 3.1 THz across the saddle)", "note": "The barrier is under 3 kT from 25 °C in PBEsol, and from 250 °C in r²SCAN+rVV10 and RPBE. The motion is then no longer by separate hops, and the rate is only a scale.", "r²SCAN+rVV10": "2.3e10, 5.2e10, 1.3e11, 2.3e11", "PBEsol": "9.3e10, 1.6e11, 3.0e11, 4.2e11", "RPBE": "2.6e10, 5.7e10, 1.4e11, 2.4e11", "fastest_over_slowest": "4.1, 3.1, 2.2, 1.9"}, "hopping along the step's foot": {"prefactor": "1.8e12, 1.8e12, 1.8e12, 1.8e12 (from vibrations of 1.9, 2.6 and 3.0 THz at the site, and 2.5 and 3.3 THz across the saddle)", "r²SCAN+rVV10": "4.8e1, 6.4e3, 1.7e6, 3.7e7", "PBEsol": "1.9e2, 2.0e4, 3.8e6, 7.0e7", "RPBE": "6.7e3, 3.3e5, 2.8e7, 3.3e8", "fastest_over_slowest": "1.4e2, 52, 17, 8.9"}, "descending by a hop": {"prefactor": "1.7e12, 1.7e12, 1.7e12, 1.7e12 (from vibrations of 1.8, 2.2 and 3.1 THz at the site, and 2.4 and 3.2 THz across the saddle)", "note": "The barrier is under 3 kT from 400 °C in RPBE. The motion is then no longer by separate hops, and the rate is only a scale.", "r²SCAN+rVV10": "6.3e7, 4.9e8, 5.1e9, 1.8e10", "PBEsol": "8.3e6, 9.7e7, 1.6e9, 7.5e9", "RPBE": "4.7e9, 1.5e10, 5.9e10, 1.3e11", "fastest_over_slowest": "5.7e2, 1.6e2, 37, 17"}, "descending by exchange": {"prefactor": "1.4e12, 1.4e12, 1.4e12, 1.4e12 (assumed to be that for hopping on the terrace, so these rates may be tenfold off or more)", "note": "The barrier is under 3 kT from 25 °C in r²SCAN+rVV10 and PBEsol, and from 250 °C in RPBE. The motion is then no longer by separate hops, and the rate is only a scale.", "r²SCAN+rVV10": "7.6e10, 1.4e11, 2.7e11, 3.9e11", "PBEsol": "2.9e11, 3.9e11, 5.7e11, 7.0e11", "RPBE": "1.9e10, 4.5e10, 1.2e11, 2.1e11", "fastest_over_slowest": "15, 8.8, 4.7, 3.3"}}, "sites_and_saddles_in_r²SCAN+rVV10": {"terrace site": {"nearest_neighbours_A": "3 Al at 2.49", "distance_beyond_the_edge's_row_A": -3.14, "height_over_the_edge's_row_A": 1.8, "most_displaced_atom_of_the_slab": "Al, by 0.15 Å", "adatom's_Hirshfeld_moment_muB": 0.0, "change_in_the_work_function_eV": 0.02, "atoms_around_the_adatom_A": "Au 0.00 0.00 0.00; Al 0.00 -1.42 -2.04; Al -1.54 1.13 -1.60; Al 1.54 1.13 -1.60; Al 0.00 3.45 -1.22; Al -2.84 -1.31 -2.03; Al 2.84 -1.31 -2.03"}, "saddle on the terrace": {"energy_over_the_terrace_site_eV": 0.106, "nearest_neighbours_A": "2 Al at 2.43, 1 Al at 2.72, 1 Al at 2.85", "distance_beyond_the_edge's_row_A": -3.58, "height_over_the_edge's_row_A": 1.71, "most_displaced_atom_of_the_slab": "Al, by 0.31 Å", "adatom's_Hirshfeld_moment_muB": 0.0, "change_in_the_work_function_eV": 0.06, "adatom's_rough_share_of_the_motion_along_the_path": 0.86, "atoms_around_the_adatom_A": "Au 0.00 0.00 0.00; Al -0.80 1.73 -1.51; Al 0.92 -1.07 -1.98; Al -1.97 -0.86 -1.67; Al 2.10 1.42 -1.29; Al -0.64 0.37 -3.94; Al -0.63 -3.30 -2.35; Al -3.54 1.53 -1.45; Al 0.75 3.92 -1.06"}, "site at the brink": {"energy_over_the_terrace_site_eV": -0.013, "nearest_neighbours_A": "2 Al at 2.46, 1 Al at 2.51", "distance_beyond_the_edge's_row_A": -0.57, "height_over_the_edge's_row_A": 1.72, "most_displaced_atom_of_the_slab": "Al, by 0.24 Å", "adatom's_Hirshfeld_moment_muB": 0.0, "change_in_the_work_function_eV": 0.0, "atoms_around_the_adatom_A": "Au 0.00 0.00 0.00; Al 1.63 0.95 -1.58; Al -1.63 0.96 -1.58; Al 0.00 -1.56 -1.96; Al -2.85 -1.50 -1.99; Al 2.85 -1.50 -2.00; Al 0.00 2.23 -3.51"}, "saddle of the descent by a hop": {"energy_over_the_terrace_site_eV": 0.249, "nearest_neighbours_A": "2 Al at 2.42", "distance_beyond_the_edge's_row_A": 0.69, "height_over_the_edge's_row_A": 1.73, "most_displaced_atom_of_the_slab": "Al, by 0.17 Å", "adatom's_Hirshfeld_moment_muB": 0.0, "change_in_the_work_function_eV": 0.01, "adatom's_rough_share_of_the_motion_along_the_path": 0.95, "atoms_around_the_adatom_A": "Au 0.00 0.00 0.00; Al 1.58 -0.35 -1.80; Al -1.58 -0.35 -1.81; Al 0.00 -2.70 -2.24; Al 0.00 0.99 -3.79; Al 2.84 -2.74 -2.22; Al -2.84 -2.74 -2.22"}, "saddle of the descent by exchange": {"energy_over_the_terrace_site_eV": 0.062, "nearest_neighbours_A": "1 Al at 2.42, 1 Al at 2.45, 1 Al at 2.54", "distance_beyond_the_edge's_row_A": -0.74, "height_over_the_edge's_row_A": 1.55, "most_displaced_atom_of_the_slab": "Al, by 0.61 Å", "adatom's_Hirshfeld_moment_muB": 0.0, "change_in_the_work_function_eV": 0.06, "adatom's_rough_share_of_the_motion_along_the_path": 0.4, "atoms_around_the_adatom_A": "Au 0.00 0.00 0.00; Al -1.25 1.51 -1.42; Al 0.60 -1.53 -1.82; Al 1.97 0.95 -1.29; Al -2.25 -1.24 -1.66; Al -0.94 -0.03 -3.83; Al 3.39 -1.41 -1.81; Al 0.48 2.37 -3.36"}, "site at the step's foot": {"energy_over_the_terrace_site_eV": -0.885, "nearest_neighbours_A": "1 Al at 2.48, 2 Al at 2.60, 2 Al at 2.62", "distance_beyond_the_edge's_row_A": 2.17, "height_over_the_edge's_row_A": -0.36, "most_displaced_atom_of_the_slab": "Al, by 0.29 Å", "adatom's_Hirshfeld_moment_muB": 0.0, "change_in_the_work_function_eV": 0.07, "atoms_around_the_adatom_A": "Au 0.00 0.00 0.00; Al 0.00 -0.94 -2.30; Al -1.48 -2.13 0.01; Al 1.48 -2.13 0.01; Al 1.44 1.56 -1.54; Al -1.44 1.56 -1.54; Al 2.85 -0.83 -2.09; Al -2.85 -0.83 -2.09; Al 0.00 3.98 -1.26"}, "saddle along the step's foot": {"energy_over_the_terrace_site_eV": -0.259, "nearest_neighbours_A": "1 Al at 2.45, 1 Al at 2.48, 2 Al at 2.61", "distance_beyond_the_edge's_row_A": 2.09, "height_over_the_edge's_row_A": -0.36, "most_displaced_atom_of_the_slab": "Al, by 0.42 Å", "adatom's_Hirshfeld_moment_muB": 0.0, "change_in_the_work_function_eV": 0.06, "adatom's_rough_share_of_the_motion_along_the_path": 0.84, "atoms_around_the_adatom_A": "Au 0.00 0.00 0.00; Al 0.00 -2.44 0.27; Al 0.00 1.80 -1.70; Al 1.45 -0.78 -2.02; Al -1.45 -0.78 -2.02; Al 2.85 -2.18 0.03; Al -2.85 -2.18 0.03; Al 2.84 1.65 -1.67; Al -2.84 1.65 -1.67; Al 0.00 -3.19 -2.46"}}, "clean_surface": {"work_function_eV": {"r²SCAN+rVV10": 4.13, "PBEsol": 4.11, "RPBE": 3.99}}, "free_atom": {"moment_muB": {"r²SCAN+rVV10": 1.0, "PBEsol": 1.0, "RPBE": 1.0}}, "run_times": ["r²SCAN+rVV10 relaxation of a bulk metal in the DFT code (1 atoms): 7 s on 8 vCPUs (AMD EPYC).", "r²SCAN+rVV10 relaxation of a clean slab (96 atoms): 130 s on 16 vCPUs (AMD EPYC).", "search for sites and paths on the learned potential PET-MAD-S v1.6.0 (97 atoms): 332 s on 8 vCPUs (AMD EPYC).", "r²SCAN+rVV10 single points that steer the search in the DFT code, 3 runs (97 atoms): 77 to 123 s each on 16 vCPUs (AMD EPYC, Intel Xeon).", "search for sites and paths on the learned potential PET-MAD-S v1.6.0, corrected to the DFT points so far, 2 runs (97 atoms): 387 to 434 s each on 8 vCPUs (AMD EPYC).", "r²SCAN+rVV10 points that settle a minimum, and its search for lower states, in the DFT code, 3 runs (97 atoms): 186 to 490 s each on 16 vCPUs (AMD EPYC, Intel Xeon).", "r²SCAN+rVV10 points that settle a saddle, and its search for lower states, in the DFT code, 4 runs (97 atoms): 258 to 505 s each on 16 vCPUs (AMD EPYC, Intel Xeon).", "r²SCAN+rVV10 single point of a clean slab, with the search for lower states, in the DFT code (96 atoms): 420 s on 16 vCPUs (Intel Xeon Platinum 8488C).", "r²SCAN+rVV10 states of a free atom in the DFT code (1 atoms): 21 s on 8 vCPUs (AMD EPYC).", "r²SCAN+rVV10 single points for the adatom's vibrations in the DFT code, 6 runs (97 atoms): 159 to 283 s each on 16 vCPUs (AMD EPYC, Intel Xeon).", "PBEsol relaxation of a bulk metal in the DFT code (1 atoms): 5 s on 8 vCPUs (AMD EPYC).", "PBEsol relaxation of a clean slab, 2 runs (96 atoms): 25 to 84 s each on 16 vCPUs (AMD EPYC).", "PBEsol single point of a clean slab, with the search for lower states, in the DFT code (96 atoms): 185 s on 16 vCPUs (Intel Xeon 6975P-C).", "PBEsol states of a free atom in the DFT code (1 atoms): 10 s on 8 vCPUs (AMD EPYC).", "PBEsol points that settle a minimum, and its search for lower states, in the DFT code, 3 runs (97 atoms): 107 to 464 s each on 16 vCPUs (AMD EPYC, Intel Xeon).", "PBEsol points that settle a saddle, and its search for lower states, in the DFT code, 4 runs (97 atoms): 107 to 245 s each on 16 vCPUs (AMD EPYC, Intel Xeon).", "RPBE relaxation of a bulk metal in the DFT code (1 atoms): 6 s on 8 vCPUs (AMD EPYC).", "RPBE relaxation of a clean slab, 2 runs (96 atoms): 47 to 169 s each on 16 vCPUs (Intel Xeon, Intel Xeon 6975P-C).", "RPBE single point of a clean slab, with the search for lower states, in the DFT code (96 atoms): 133 s on 16 vCPUs (AMD EPYC).", "RPBE states of a free atom in the DFT code (1 atoms): 9 s on 8 vCPUs (AMD EPYC).", "RPBE points that settle a minimum, and its search for lower states, in the DFT code, 3 runs (97 atoms): 90 to 205 s each on 16 vCPUs (AMD EPYC, Intel Xeon).", "RPBE points that settle a saddle, and its search for lower states, in the DFT code, 4 runs (97 atoms): 131 to 286 s each on 16 vCPUs (AMD EPYC, Intel Xeon)."]}